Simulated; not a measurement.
{"formula": "Nb2CrPt9", "space_group": "P4/mmm", "property": "magnetic ground state among collinear orders", "method": {"name": "r²SCAN", "program": "dft", "known_error": "On metals of V to Ni other than oxides and halides in our tests, it told rightly whether a magnet has a net moment or is an antiferromagnet in 82 of 96, made strong magnets' net moments 14% too large on average, and gave moments to 13 of 22 that have no magnetic order. Its competing phases and elements may have used any of our builds. Put on one zero, their energies agreed within 0.13 meV per atom in nine of ten, but about one magnetic run in fifty ended in another state."}, "notes": ["The moments are spins alone, and a site's is that within a sphere whose radius is about 0.4 of its atom's shortest bond.", "The values with spin–orbit coupling rest on a further run, with no atom moved and the spins started along c. All the others leave it out.", "The polarisation is averaged over about 0.1 eV.", "Moments that are too large can reverse the polarisation's sign, as they do in iron.", "r²SCAN puts the magnetic metals Cr, Fe and Co too low in energy beside many of their compounds, so one that has been made can seem unstable, most of all where that element is among its competing phases.", "In our tests r²SCAN made most magnetic metals' net moments too large, a few by over half. A weak moment can be several times too large, and even a large one may not be real."], "caution": "Some of these results are doubtful; see the notes after them.", "values": {"magnetic_order": "ferromagnetic", "kind_of_order_is_decided_in_this_method": false, "net_moment_μB_per_formula_unit": 4.26, "magnetisation_T": 0.27, "site_moments_μB": {"Nb": 0.14, "Cr": 3.57}, "spin_polarisation_at_fermi_level_percent": 36, "with_spin_orbit": {"sizes_of_spin_moments_μB": {"Cr": 3.55}, "net_spin_moment_μB_per_formula_unit": 4.24}, "without_it_on_the_same_k_points": {"sizes_of_spin_moments_μB": {"Cr": 3.55}, "net_spin_moment_μB_per_formula_unit": 4.26}, "list_of_orders": [{"order": "spins opposed in none of the Cr–Cr pairs at 3.96 Å and all at 11.84 Å", "energy_meV_per_magnetic_atom": -2.2}, {"order": "parallel spins", "energy_meV_per_magnetic_atom": 0}, {"order": "spins opposed in all of the Cr–Cr pairs at 3.96 Å and half at 11.84 Å", "energy_meV_per_magnetic_atom": 30}, {"order": "spins opposed in all of the Cr–Cr pairs at 3.96 Å and none at 11.84 Å", "energy_meV_per_magnetic_atom": 31}]}, "structure": {"cell": {"a": 3.96, "c": 11.845}, "sites": [["Nb", "2g", 0, 0, 0.3256], ["Cr", "1a", 0, 0, 0], ["Pt", "1c", 0.5, 0.5, 0], ["Pt", "2e", 0, 0.5, 0.5], ["Pt", "2h", 0.5, 0.5, 0.3355], ["Pt", "4i", 0, 0.5, 0.1698]], "relaxed_in": "r²SCAN", "starting_structure": "a calculated one from the Alexandria database"}, "ground_state": {"method": "r²SCAN", "program": "dft", "energy_above_hull_meV_per_atom": 19}, "notes_on_the_results": {"notes": ["By their coarse meshes of k-points, the list's energies can be several meV off.", "The magnetic order is undecided, since the lowest states are too close to rank with confidence. One of them has opposed spins and no net moment, and the values are for another.", "This is the lowest state found from seven collinear starts. The list's distances and energies, per Cr, are from rougher runs with fewer k-points, on the structure relaxed from parallel spins. With the full k-points, and relaxed only where that promised a gain, the best other state lies 1.7 meV per Cr higher. The list leaves out further states, from +33 up."]}}